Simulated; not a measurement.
{"property": "core-level binding energies and their shifts (XPS)", "surface": "bare RuAl(110)", "species": "phenol (phenol), adsorbed whole. 4 of its C are each bonded to 1 Ru of the surface; its O is bonded to 1 Ru of the surface; 1 of its C is bonded to 1 Al of the surface.", "structure_from": "r²SCAN+rVV10 in our DFT code relaxed it, after a search with a learned potential. It's the lowest structure found in which the adsorbate stays whole, and its reactions, which may lead lower, weren't searched for. In that functional it lies at -1.89 eV from the clean slab and the free adsorbate.", "series": ["Core levels after adsorption of water and the alcohols, ROH, on bare RuAl(110), changing the group R", "Core levels after adsorption of phenol on bare silicides and aluminides, changing the compound"], "slab": "The slab was cut from the bulk crystal, with 4 atomic layers. The lowest 2 are held at the bulk's places. Here its cell has 32 Ru, 32 Al, O, 6 C and 6 H in all, on 1.00 nm², which makes 1.00 of the added species per nm².", "definition": "A binding energy is the energy that takes one electron out of that atom's core shell, with the other electrons relaxed and the nuclei held, as in the main line of an X-ray photoelectron spectrum (XPS). It counts from the Fermi level. For a shift from a gas, the clean face's work function is added. A shift is this line less the other, so that a positive one is a higher binding energy. Its initial-state part is the change in the depth of the shell's Kohn–Sham level without a hole, and its final-state part is the rest, which is negative where the hole is better screened. Satellites, multiplets and vibrations are left out.", "method": "Plane-wave PAW DFT in VASP 6.6.1, in r²SCAN, RPBE and PBEsol, all on that one structure, with a cutoff of 450 eV, real-space projectors, Gaussian smearing of 0.15 eV, a Γ-centred 3×3 mesh, and the Coulomb kernel cut off across the vacuum. The PAW files are Ru, Al_GW, O, C and H. Each energy is the difference of two self-consistent total energies, with and without the hole (ΔSCF). The hole is spherical and has no spin, and the rest of the core is frozen. The runs have no spin. The electron goes to the Fermi level. Our own classical correction, for a charge and its mirror image with the calculated dipole, takes out the repulsion of the hole's periodic images. Charges are Bader's, from critic2, and count the hole's own. They're only a rough guide to a shift, since a hole makes its atom's basin swell, and the border between two atoms of one element moves easily. So a species' gain of Bader electrons overstates what the hole draws from the slab, most of all where its atom is bonded to the surface. A bond here is a distance within about 0.4 Å of the sum of two covalent radii.", "scale": "The calculation gives only differences, so each functional is made to match one measured line of each element, which no shift depends on: O 1s at 539.9 eV in H2O gas (as given by Ozaki et al., 2016); C 1s at 290.84 eV in CH4 gas (as given by Wang and Chong, 2025); Ru 3d5/2 at 280 eV from the Fermi level in ruthenium (as given by the X-Ray Data Booklet); Al 2p3/2 at 72.7 eV from the Fermi level in aluminium (as given by Preobrajenski et al., 2021).", "known_errors": "Our lab check was on faces of metals, clean and with atoms or small molecules. r²SCAN missed 19 measured shifts of the substrate's own top atoms by 0.07 eV on average, or 20% of their mean size (RPBE by 0.06 eV and PBEsol by 0.06 eV), and by 0.1 at most, and had the right sign in 15 of the 15 of 0.2 eV or more. It missed 34 binding energies by 0.20 eV on average, or 0.05% (RPBE by 0.26 eV and PBEsol by 0.27 eV), and by 0.7 at most. In a change of those from one species or surface to another it missed by 0.29 eV, or 23% of the changes' mean size. That met our own marks. It had no case like this one, with such a species on this sort of substrate, so these values' errors may be larger. The scale of Ru and Al is set in a metallic crystal, and carries over to other materials less well. On such scales r²SCAN's binding energies of gases were off from measurements by -0.1 to +0.1 eV for Sn, -1.2 to -0.3 eV for Ti, -1.1 to -0.3 eV for Cr, +0.3 to +0.4 eV for Fe and +0.2 to +0.9 eV for Co (at most 0.3%), and no other element was tested. A distance between such a line and another element's has that error too, and shifts between like compounds should be surer. On the molecules by which we chose the PAW files, r²SCAN's shifts differed on average from those of all-electron PySCF, whose whole core relaxes, by 0.03 eV for O (2%; 8 molecules; 0.05 eV in the final-state part alone), 0.05 eV for C (1%; 10 molecules; 0.03 eV in the final-state part alone), 0.34 eV for Ru (5%; 3 molecules; 0.07 eV in the final-state part alone) and 0.15 eV for Al (6%; 6 molecules; 0.09 eV in the final-state part alone). In tests on Al, Cu or Ru, a line moved by 0.02 eV on average and 0.07 at most with the holes twice as far apart, at the same coverage (6 holes, in PBEsol); by 0.01 eV on average and 0.02 at most with a finer k-mesh (6 holes, in PBEsol); by 0.04 eV on average and 0.14 at most with a cutoff of 600 eV and exact projectors (6 holes, in r²SCAN). At the top of a tall species the holes' distance moved one by 0.11 eV. No thicker slab of a metal was tested. No shift of a surface species from a free molecule was checked against measurements, and such a one also has the error of the face's vacuum level. The lines are for this coverage, and include the field of the species in the other cells. In three PBEsol tests outside metals, a quarter of the coverage moved a line by 0.14 to 0.37 eV, or 14 to 27% of the species' change to the vacuum level. A line also depends on its structure: bonds 0.02 Å shorter moved one molecule's Hf 4f by 0.22 eV.", "substrate": {"about": "Its own lines are of a hole in a supercell of 128 atoms of the bulk crystal, at the slab's calculated lattice. The scales' crystals have lattices of their own, so even a pure metal's line can differ a little from the one that sets its scale.", "binding_energy_eV": {"Ru 3d5/2": {"r²SCAN": 278.67, "RPBE": 278.71, "PBEsol": 278.68}, "Al 2p3/2": {"r²SCAN": 71.62, "RPBE": 71.71, "PBEsol": 71.67}}, "clean_face's_work_function_eV": {"r²SCAN": 4.75, "RPBE": 4.58, "PBEsol": 4.8}, "work_function_with_the_species_in_r²SCAN_eV": 3.92}, "lines": [{"line": "O 1s", "atom": "O1", "which_is": "O in phenol, bonded to H and C, and to Ru of the surface", "atoms_like_it_with_itself": 1, "bond_lengths_ang": {"H": [0.97], "C": [1.37], "surface Ru": [2.45]}, "height_over_the_clean_face's_outermost_heavy_atom_ang": 2.3, "binding_energy_eV": {"r²SCAN": 533.48, "RPBE": 533.4, "PBEsol": 533.47}, "shifts": [{"from": "free phenol's O bonded to H and C", "eV": {"r²SCAN": -1.11, "RPBE": -1.27, "PBEsol": -1.12}, "initial-state_part_in_r²SCAN_eV": 1.93, "final-state_part_in_r²SCAN_eV": -3.04}], "in_r²SCAN": {"bader_charge_without_and_with_the_hole_e": [-1.21, -0.84], "species'_gain_of_bader_electrons_with_the_hole": 0.66, "correction_for_the_hole's_images_already_included_eV": -0.01}}, {"line": "C 1s", "atom": "C2", "which_is": "C in phenol, bonded to H and 2 C, and to Al of the surface", "atoms_like_it_with_itself": 1, "bond_lengths_ang": {"H": [1.1], "C": [1.39, 1.47], "surface Al": [2.33]}, "height_over_the_clean_face's_outermost_heavy_atom_ang": 2.1, "binding_energy_eV": {"r²SCAN": 284.29, "RPBE": 284.27, "PBEsol": 284.36}, "shifts": [{"from": "free phenol's C bonded to H and 2 C (the mean of 2 such atoms, at 290.20 eV in r²SCAN, which lie from 290.12 to 290.28)", "eV": {"r²SCAN": -1.16, "RPBE": -1.25, "PBEsol": -1.13}, "initial-state_part_in_r²SCAN_eV": 1.68, "final-state_part_in_r²SCAN_eV": -2.84}], "in_r²SCAN": {"bader_charge_without_and_with_the_hole_e": [-0.19, -1.32], "species'_gain_of_bader_electrons_with_the_hole": 0.72, "correction_for_the_hole's_images_already_included_eV": -0.01}}, {"line": "C 1s", "atom": "C3", "which_is": "C in phenol, bonded to H and 2 C, and to Ru of the surface", "atoms_like_it_with_itself": 4, "bond_lengths_ang": {"H": [1.08], "C": [1.44, 1.46], "surface Ru": [2.2]}, "height_over_the_clean_face's_outermost_heavy_atom_ang": 2.2, "binding_energy_eV": {"r²SCAN": 284.24, "RPBE": 284.27, "PBEsol": 284.37}, "shifts": [{"from": "free phenol's C bonded to H and 2 C (the one at 290.34 eV in r²SCAN, 1.39 and 1.39 Å from its heavy neighbours)", "eV": {"r²SCAN": -1.35, "RPBE": -1.37, "PBEsol": -1.24}, "initial-state_part_in_r²SCAN_eV": 1.48, "final-state_part_in_r²SCAN_eV": -2.83}], "in_r²SCAN": {"bader_charge_without_and_with_the_hole_e": [-0.06, -1.18], "species'_gain_of_bader_electrons_with_the_hole": 0.85, "range_of_the_like_atoms'_initial-state_shifts_from_this_one_eV": [-0.18, 0.13], "correction_for_the_hole's_images_already_included_eV": -0.01}}, {"line": "C 1s", "atom": "C4", "which_is": "C in phenol, bonded to O and 2 C", "atoms_like_it_with_itself": 1, "bond_lengths_ang": {"O": [1.37], "C": [1.39, 1.44]}, "height_over_the_clean_face's_outermost_heavy_atom_ang": 2.3, "binding_energy_eV": {"r²SCAN": 285.83, "RPBE": 285.74, "PBEsol": 285.87}, "shifts": [{"from": "free phenol's C bonded to O and 2 C", "eV": {"r²SCAN": -1.48, "RPBE": -1.58, "PBEsol": -1.45}, "initial-state_part_in_r²SCAN_eV": 1.78, "final-state_part_in_r²SCAN_eV": -3.26}], "in_r²SCAN": {"bader_charge_without_and_with_the_hole_e": [0.28, -0.72], "species'_gain_of_bader_electrons_with_the_hole": 0.82, "correction_for_the_hole's_images_already_included_eV": 0.0}}, {"line": "Ru 3d5/2", "atom": "Ru5", "which_is": "surface Ru bonded to 6 Al and 4 Ru, and to 2 C of the species", "atoms_like_it_with_itself": 2, "bond_lengths_ang": {"Al": [2.55, 2.58, 2.61, 2.61, 2.65, 2.69], "Ru": [2.96, 2.99, 3.07, 3.1], "species C": [2.18, 2.29]}, "height_over_the_clean_face's_outermost_heavy_atom_ang": 0.2, "binding_energy_eV": {"r²SCAN": 278.88, "RPBE": 278.92, "PBEsol": 278.89}, "shifts": [{"from": "the substrate's own line", "eV": {"r²SCAN": 0.22, "RPBE": 0.21, "PBEsol": 0.21}, "initial-state_part_in_r²SCAN_eV": 0.2, "final-state_part_in_r²SCAN_eV": 0.02}], "in_r²SCAN": {"bader_charge_without_and_with_the_hole_e": [-1.42, -1.33], "range_of_the_like_atoms'_initial-state_shifts_from_this_one_eV": [0.0, 0.06], "correction_for_the_hole's_images_already_included_eV": 0.0}}, {"line": "Al 2p3/2", "atom": "Al6", "which_is": "surface Al bonded to 6 Ru and 3 Al, and to C of the species", "atoms_like_it_with_itself": 1, "bond_lengths_ang": {"Ru": [2.46, 2.48, 2.57, 2.61, 2.61, 2.65], "Al": [2.83, 2.88, 2.96], "species C": [2.33]}, "height_over_the_clean_face's_outermost_heavy_atom_ang": -0.1, "binding_energy_eV": {"r²SCAN": 72.1, "RPBE": 72.17, "PBEsol": 72.13}, "shifts": [{"from": "the substrate's own line", "eV": {"r²SCAN": 0.48, "RPBE": 0.46, "PBEsol": 0.46}, "initial-state_part_in_r²SCAN_eV": 0.64, "final-state_part_in_r²SCAN_eV": -0.16}], "in_r²SCAN": {"bader_charge_without_and_with_the_hole_e": [1.95, 0.6], "correction_for_the_hole's_images_already_included_eV": 0.0}}, {"line": "Ru 3d5/2", "atom": "Ru7", "which_is": "surface Ru bonded to 6 Al and 4 Ru, and to O of the species", "atoms_like_it_with_itself": 1, "bond_lengths_ang": {"Al": [2.53, 2.57, 2.58, 2.59, 2.65, 2.65], "Ru": [2.94, 2.96, 2.97, 3.02], "species O": [2.45]}, "height_over_the_clean_face's_outermost_heavy_atom_ang": 0.0, "binding_energy_eV": {"r²SCAN": 278.6, "RPBE": 278.63, "PBEsol": 278.63}, "shifts": [{"from": "the substrate's own line", "eV": {"r²SCAN": -0.07, "RPBE": -0.08, "PBEsol": -0.05}, "initial-state_part_in_r²SCAN_eV": 0.07, "final-state_part_in_r²SCAN_eV": -0.14}], "in_r²SCAN": {"bader_charge_without_and_with_the_hole_e": [-1.57, -1.43], "correction_for_the_hole's_images_already_included_eV": 0.0}}], "agreement_of_the_functionals": {"shifts_whose_sign_they_agree_on": 6, "shifts_whose_sign_they_disagree_on": 0, "other_shifts_within_0.1_eV_of_zero_in_one_or_more": 1, "their_mean_span": "0.09 eV, or 10% of the shifts' mean size"}, "clean_face's_top_atoms'_binding_energies_in_r²SCAN_eV": ["Ru bonded to 6 Al and 4 Ru, 0.0 Å deep: 278.53", "Al bonded to 6 Ru and 4 Al, 0.0 Å deep: 71.71", "Al bonded to 8 Ru and 6 Al, 2.1 Å deep: 71.68", "Ru bonded to 8 Al and 6 Ru, 2.1 Å deep: 278.81"], "structure": {"about": "In Å, with z along the outward normal. The atoms with lines are numbered, and the rest of the species and the slab's nearest atoms follow.", "cell_ang": [[11.907, 0.0, 0.0], [-5.954, 8.42, 0.0], [0.0, 0.0, 20.0]], "atoms": ["O1 0.00 0.00 0.00", "C2 -2.07 1.09 -0.26", "C3 -0.76 3.65 -0.11", "C4 -0.69 1.18 -0.10", "Ru5 -2.92 3.53 -2.19", "Al6 -1.42 1.41 -2.48", "Ru7 0.10 -0.75 -2.33", "C 0.01 2.44 -0.10", "C -2.22 3.57 -0.12", "C -2.88 2.31 -0.25", "H 0.96 0.17 0.01", "H 1.00 2.45 0.35", "H -0.33 4.52 0.36", "H -2.76 4.38 0.36", "H -3.87 2.21 0.17", "H -2.55 0.11 -0.09", "Ru 0.08 3.51 -2.14", "Ru -2.86 -0.72 -2.31", "Ru -2.90 1.41 -4.45", "Ru 0.09 1.41 -4.44", "Al 1.59 -2.80 -2.38", "Al -1.40 -2.84 -2.37", "Al 1.58 -0.70 -4.45", "Al -4.38 1.42 -2.40", "Al -1.40 -0.71 -4.43", "Al -1.40 5.64 -2.40", "Al -1.40 3.52 -4.36", "Al 1.60 1.43 -2.43", "Al -4.37 3.53 -4.45", "Ru 0.09 -2.79 -4.45", "Ru -5.87 3.51 -2.38", "Ru 3.08 -0.66 -2.36", "Ru -2.89 5.61 -4.45", "Al -4.39 -2.79 -2.36", "Ru 3.06 3.52 -2.36"]}, "run_times": ["the ground state of a slab in VASP, in PBEsol and then RPBE and then r²SCAN (77 atoms): 864 s on 16 vCPUs (AMD EPYC).", "a core hole of a slab in VASP, in PBEsol and then RPBE and then r²SCAN, 7 runs (77 atoms): 775 to 1,490 s each on 16 vCPUs (AMD EPYC, Intel Xeon)."]}